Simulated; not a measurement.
{"formula": "TaPd2Cu", "space_group": "I4/mmm", "property": "electric field gradients and quadrupole couplings", "method": {"name": "r²SCAN", "program": "our DFT code", "known_error": "In our tests on 74 crystals, 83 quadrupole couplings of various elements lay typically 10% from the measured ones, and within 25% four times in five, though small ones can be far off."}, "notes": ["The gradients are for atoms at rest. Vzz is the tensor's principal value of largest size. A coupling is the size of eQVzz/h, for the isotope's tabulated quadrupole moment Q (Stone, IAEA, INDC(NDS)-0833, 2021).", "Spin–orbit coupling is left out, which can move the gradients at and beside Ta. In our tests it moved some heavy elements' by next to nothing, and Bi's in Bi₂Se₃ by over half.", "The gradient at Pd is what is left of large parts that cancel. In our repeats of gradients over 0.3 × 10²¹ V/m² that passed our other checks, our DFT code's and VASP's sizes differed by over a quarter at 3 of 36 sites of Pd and 12 of 55 of Pt."], "caution": "Some of these results are doubtful; see the notes after them.", "values": {"sites": {"Ta": {"Vzz_1e21_V_per_m2": 1.92, "asymmetry": 0.0, "isotope": "181Ta", "quadrupole_coupling_size_MHz": 147, "highest_NQR_line_MHz": 31.6}, "Pd": {"Vzz_1e21_V_per_m2": -2.14, "asymmetry": 0.0, "isotope": "105Pd", "quadrupole_coupling_size_MHz": 34.2, "highest_NQR_line_MHz": 10.3}, "Cu": {"Vzz_1e21_V_per_m2": -1.1, "asymmetry": 0.0, "Vzz_axis": "along c", "isotope": "63Cu", "quadrupole_coupling_size_MHz": 5.88, "highest_NQR_line_MHz": 2.94}}}, "structure": {"cell": {"a": 3.867, "c": 7.765}, "sites": [["Ta", "2a", 0, 0, 0], ["Pd", "4d", 0, 0.5, 0.25], ["Cu", "2b", 0, 0, 0.5]], "relaxed_in": "r²SCAN", "starting_structure": "a calculated one from the Alexandria database"}, "ground_state": {"method": "r²SCAN", "program": "our DFT code", "energy_above_hull_meV_per_atom": 26, "magnetic_order": "none"}, "notes_on_the_results": {"notes": ["By Löwdin's projections, Cu's d orbitals hold 9.69 electrons, and dxy + dx²−y² − (dxz + dyz)/2 − dz² is −0.04, with z along the axis of Vzz. These counts move charge from anions to cations, so they compare only between sites with like neighbours, and to about 0.03 electron. A positive imbalance makes Vzz more positive, but uneven p orbitals, which aren't counted, often outweigh it.", "At Ta and Pd, a coarser mesh of k-points may change the gradient by up to a quarter, or by 0.04 × 10²¹ V/m² where it is small."]}, "run_times": {"this_property": ["Our DFT code, r²SCAN single point with electric field gradients (4 atoms, 18,000 k-points): 23 s on 16 vCPUs (AMD EPYC).", "Our DFT code, r²SCAN single point with electric field gradients (4 atoms, 6,615 k-points): 30 s on 4 vCPUs (AMD EPYC).", "Our DFT code, r²SCAN single point (4 atoms, 3,456 k-points): 26 s on 4 vCPUs (AMD EPYC).", "Together these used 9.9 vCPU-minutes."]}}